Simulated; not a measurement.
{"formula": "HfCr2", "space_group": "P6_3/mmc", "property": "Bader charges", "method": {"name": "r²SCAN, with Bader's analysis of the density", "program": "our DFT code", "known_error": "In our tests on over 100 crystals, our DFT code's and VASP's mean charges of an element differed by 0.01 e in the median, and by about 0.3 e at most, in perchlorates, where our DFT code's match a calculation with all the electrons."}, "notes": ["Sites are numbered by element in the order of the structure's list, and are given only where an element's atoms differ by 0.05 e or more.", "A range is over the atoms of one site, which the magnetic order or its distortion makes unlike.", "A Bader charge is not an oxidation state: in a salt it's usually smaller, and in an alloy it also counts how the atoms share the space.", "Our own script averages the atoms' charges, and gives any maximum of the density on a bond between two like atoms of a non-metal or metalloid to those atoms.", "Electrons between the atoms, as in an electride, count as an atom's unless the density has a maximum there.", "The values leave out spin–orbit coupling.", "The remaining notes are on the crystal's structure and ground state.", "r²SCAN puts the magnetic metals Cr, Fe and Co too low in energy beside many of their compounds, so one that has been made can seem unstable, most of all where that element is among its competing phases.", "r²SCAN can give a metal moments that are too large, or that the real one lacks, and can choose the wrong order."], "caution": "The crystal's structure or ground state is in some doubt; see the notes after the results.", "structure": {"cell": {"a": 5.058, "c": 8.11}, "sites": [["Hf", "4f", "1/3", "2/3", 0.061], ["Cr", "2a", 0, 0, 0], ["Cr", "6h", 0.8306, 0.6612, 0.25]], "relaxed_in": "r²SCAN", "starting_structure": "a calculated one from the Materials Project"}, "values": {"mean_charges_e": {"Hf": 1.22, "Cr": -0.61}, "charges_of_unlike_sites_e": {"Cr1": -0.63, "Cr2": {"from": -0.62, "to": -0.56}}, "mean_basin_volumes_Å3": {"Hf": 14.5, "Cr": 15.2}}, "ground_state": {"method": "r²SCAN", "program": "our DFT code", "energy_above_hull_meV_per_atom": 107, "magnetic_order": "antiferromagnetic"}, "notes_on_the_results": {"notes": ["The remaining notes are on the crystal's structure and ground state.", "Another structure of this formula, one from the Materials Project in space group Fd-3m, lies 22 meV per atom below the crystal.", "In its magnetic order, a distortion strains the crystal by up to 0.4%, which is averaged out in the structure that is given."]}, "run_times": {"this_property": ["Our DFT code, r²SCAN single point with Bader charges (24 atoms, 300 k-points, spin-polarised): 2.3 min on 16 vCPUs (AMD EPYC)."]}}